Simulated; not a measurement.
{"material": "amorphous Si₁₂Ge₉Te₆₀Se₁₉", "family": "selector and phase-change alloys", "design": {"base": "Te", "second": "Ge", "second_percent": 9, "third": "Se", "third_percent": 19, "fourth": "Si", "fourth_percent": 12}, "nominal_atomic_percent": {"Ge": 9.0, "Se": 19.0, "Si": 12.0, "Te": 60.0}, "method": "A learned potential (a NEP) cooled 6 melts of about 100 atoms (starting temperature 1200 K) at 0.7 K/ps, under 0.3 GPa, and another, PET-MAD, annealed them. r²SCAN+rVV10 then relaxed each glass's atoms and volume at 0 K. The melts were cooled under a load, which was chosen to bring six trial glasses near their measured densities. So fast a quench leaves more disorder than a real glass has, and the composition may really crystallise or unmix. VASP then calculated the cells in r²SCAN+rVV10 at one k-point, without spin. A cell counts as relaxed if no force is over 0.15 eV/Å. A learned potential proposes how the ions follow a strain or a field, and directions in which it slides are pinned. That can leave one cell's modulus a fifth too high. The moduli are Voigt's averages, an upper bound. Neighbours are counted within 0.4 Å of the sum of their covalent radii but not across four-membered rings, and their means are over the atoms. The mean bond length averages each kind of bond's median. The formation energy is from the elements' crystals and molecules, whose runs had their own cutoff and k-meshes, with no correction. The electrons' responses are plain r²SCAN's. The spectrum is of independent electrons on a finer mesh, with the empty bands raised by HSE06's shift. Tauc's line is fitted where α is 100,000 to 400,000 per cm. The index is at 1550 nm, from that spectrum alone. The index leaves out the defects' absorption, below the Tauc gap or under 0.25 eV in r²SCAN. A nearly gapless cell's index can be a fifth from the others'.", "check_against_measurements": {"summary": "Against measurements on chalcogenide films and glasses, this method's mean error, and its root-mean-square error in a change, were: density 3% low and 4% (32 cases, and 1 with no value); Young's modulus 14% low and 20% (32 cases); index 7% high and 11% (18 cases); dielectric constant κ 4% high and 24% (8 cases, and 2 with no value); Tauc gap 22% low and 29% (27 cases). Over amorphous materials of all sorts, they were 1% high and 2% for 50 bond lengths, and 1% high and 13% for 53 coordination numbers. Between like materials the Tauc gap did no better than predicting no change. There were too few cases to judge dielectric constant κ. No formation energy or thermal conductivity was compared.", "properties": {"density": {"bar": "met", "least_change_taken_as_resolved": "10%"}, "Young's modulus": {"bar": "missed, with an error in a change of 20%, against a bar of 13% and 44% for predicting no change", "least_change_taken_as_resolved": "22%"}, "refractive index": {"bar": "missed, with an error in a change of 11%, against a bar of 3.5% and 22% for predicting no change", "least_change_taken_as_resolved": "13%"}, "mean bond length": {"bar": "missed, with an error in a change of 2.7% among films, against a bar of 2% and 22% for predicting no change", "least_change_taken_as_resolved": "4%"}, "mean coordination number": {"bar": "missed, with an error in a change of 13% (15% among films), against a bar of 10% and 69% for predicting no change", "least_change_taken_as_resolved": "17%"}}, "failed": {"Tauc gap, between like materials": "an error in a change of 29%, against a bar of 9% and 24% for predicting no change"}}, "remarks": ["Tauc's line is fitted to the cells' mean r²SCAN spectrum of independent electrons, raised by that much, where α is 100,000 to 400,000 cm⁻¹."], "caution": "Some of these results are doubtful; see the notes after them.", "density_g_per_cm3": {"mean": 4.83, "standard_error": 0.023, "cells": 6}, "youngs_modulus_gpa": {"mean": 16.669, "standard_error": 0.429, "cells": 6}, "refractive_index": {"mean": 3.716, "standard_error": 0.108, "cells": 4}, "static_dielectric_constant": {"mean": 19.641, "standard_error": 2.235, "cells": 2}, "tauc_gap_ev": {"mean": 0.79, "standard_error": 0.068, "cells": 4}, "mean_coordination": {"mean": 2.493, "standard_error": 0.011, "cells": 6}, "mean_bond_length_angstrom": {"mean": 2.575, "standard_error": 0.002, "cells": 6}, "formation_energy_ev_per_atom": {"mean": -0.044, "standard_error": 0.002, "cells": 6}, "reuss_lower_bound_on_youngs_modulus_gpa": 15.301, "neighbours": {"Ge": {"Ge": {"number": 0.037, "median_distance_angstrom": 2.636}, "Se": {"number": 0.87, "median_distance_angstrom": 2.397}, "Te": {"number": 3.019, "median_distance_angstrom": 2.626}}, "Se": {"Ge": {"number": 0.412, "median_distance_angstrom": 2.397}, "Si": {"number": 1.491, "median_distance_angstrom": 2.296}, "Te": {"number": 0.096, "median_distance_angstrom": 2.569}}, "Si": {"Se": {"number": 2.361, "median_distance_angstrom": 2.296}, "Te": {"number": 1.639, "median_distance_angstrom": 2.53}}, "Te": {"Ge": {"number": 0.453, "median_distance_angstrom": 2.626}, "Se": {"number": 0.031, "median_distance_angstrom": 2.569}, "Si": {"number": 0.328, "median_distance_angstrom": 2.53}, "Te": {"number": 1.322, "median_distance_angstrom": 2.798}}}, "spectrum": {"note": "Near and below the gap it includes the defect states that so fast a quench leaves.", "photon_energy_ev": [0.3, 0.8, 1.3, 1.8, 2.3, 2.8, 3.3, 3.8], "epsilon_2": [0.0, 3.568, 4.248, 7.23, 10.032, 10.89, 9.798, 8.343]}, "notes_on_the_results": {"remarks": ["Cell 3 gave no response to a field. Its gap in r²SCAN is under 0.25 eV, which is too narrow for a finite field.", "Cell 4 gave no response to a field. Its Born charges missed their sum rule by over 0.1 e an atom, as a stalled run's can, and it is left out.", "Cell 1's response to a field is kept, but is doubtful. Its gap in r²SCAN is under 0.25 eV on the spectrum's finer mesh, and defect levels often inflate such a cell's ε∞, which here is 12.3.", "Where a cell's gap on that mesh is over 0.25 eV, ε∞ is 10.8.", "HSE06's highest filled and lowest empty levels at Γ, which may be a defect's, lie 0.47, 0.95, 0.34, 0.55 eV apart in the cells. It puts the six levels on each side of the gap 0.36 eV further apart, on average, than r²SCAN does.", "The cells' own indices are 3.649, 3.527, 4.020, 3.694, and those cells' mean density is 4.840 g/cm³.", "These cells' mean spectrum absorbs at the index's wavelength (α is about 40,000 cm⁻¹), so that figure is the real part."]}, "run_times": ["melt and quench on a learned NEP in LAMMPS, and an anneal on PET-MAD-S 1.6, 6 runs (100 atoms): 1,067 to 1,116 s each on 4 vCPUs (AMD EPYC).", "r²SCAN+rVV10 relaxation in VASP, 6 runs (100 atoms): 780 to 1,522 s each on 16 vCPUs (AMD EPYC).", "r²SCAN response to a field in VASP, 3 runs (100 atoms): 6,301 to 13,716 s each on 16 vCPUs (AMD EPYC).", "r²SCAN+rVV10 force constants in VASP, 2 runs (100 atoms): 661 to 1,062 s each on 16 vCPUs (AMD EPYC).", "r²SCAN+rVV10 elastic constants in VASP, 6 runs (100 atoms): 1,237 to 1,712 s each on 16 vCPUs (AMD EPYC).", "HSE06 levels in VASP, 4 runs (100 atoms): 228 to 284 s each on 16 vCPUs (AMD EPYC).", "r²SCAN optical spectrum in VASP, 4 runs (100 atoms): 648 to 1,608 s each on 16 vCPUs (AMD EPYC, Intel Xeon).", "r²SCAN response to a field in VASP, with no result: 74 s on 16 vCPUs (Intel Xeon)."]}